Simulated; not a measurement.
{"formula": "RbLiSnSb2", "space_group": "I-4m2", "property": "Bader charges", "method": {"name": "r²SCAN+rVV10, with Bader's analysis of the density", "program": "our DFT code", "known_error": "In our tests on over 100 crystals, our DFT code's and VASP's mean charges of an element differed by 0.01 e in the median, and by about 0.3 e at most, in perchlorates, where our DFT code's match a calculation with all the electrons."}, "notes": ["A Bader charge is not an oxidation state: in a salt it's usually smaller, and in an alloy it also counts how the atoms share the space.", "Our own script averages the atoms' charges, and gives any maximum of the density on a bond between two like atoms of a non-metal or metalloid to those atoms.", "Electrons between the atoms, as in an electride, count as an atom's unless the density has a maximum there.", "The values leave out spin–orbit coupling."], "caution": "The crystal's structure or ground state is in some doubt; see the notes after the results.", "structure": {"cell": {"a": 4.522, "c": 15.362}, "sites": [["Rb", "2a", 0, 0, 0], ["Li", "2c", 0, 0.5, 0.25], ["Sn", "2d", 0, 0.5, 0.75], ["Sb", "4e", 0, 0, 0.3661]], "relaxed_in": "r²SCAN+rVV10", "starting_structure": "a calculated one from the Alexandria database"}, "values": {"mean_charges_e": {"Rb": 0.77, "Li": 0.87, "Sn": 0.16, "Sb": -0.9}, "mean_basin_volumes_Å3": {"Rb": 29.4, "Li": 3.9, "Sn": 30.6, "Sb": 46.5}}, "ground_state": {"method": "r²SCAN+rVV10", "program": "our DFT code", "energy_above_hull_meV_per_atom": 0, "magnetic_order": "none"}, "notes_on_the_results": {"notes": ["The remaining notes are on the crystal's structure and ground state.", "The crystal's relaxation moved far from the starting structure.", "The ground state's bands, in r²SCAN+rVV10, touch or overlap only slightly, and that functional can close a real gap."]}, "run_times": {"this_property": ["Our DFT code, r²SCAN+rVV10 single point with Bader charges (5 atoms, 576 k-points): 28 s on 4 vCPUs (Intel Xeon)."]}}